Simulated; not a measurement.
{"formula": "Sc3InCN", "space_group": "P-3m1", "property": "plasma frequency and Fermi velocity", "method": {"name": "r²SCAN", "program": "The DFT code and BoltzTraP2 26.3.1", "known_error": "In our tests on 28 metals, its plasma frequencies missed the measured ones by 13% in the median and were mostly too high, most of all in the magnets Fe and FeSn, at 1.7 and 2.6 times the measured."}, "notes": ["BoltzTraP2 interpolated the bands from 987 irreducible k-points. The sums over the Fermi surface are at 300 K, without spin–orbit coupling. The plasma frequency is Drude's, unscreened. All electrons are taken to have one mean free path λ, which isn't calculated. Correlations that make electrons heavier are left out.", "These are the figures of the magnetic order that is given, and can change much with that order."], "caution": "The crystal's structure or ground state is in some doubt; see the notes after the results.", "structure": {"cell": {"a": 3.277, "c": 20.619}, "sites": [["Sc", "1a", 0, 0, 0], ["Sc", "1b", 0, 0, 0.5], ["Sc", "2d", "1/3", "2/3", 0.1199], ["Sc", "2d", "1/3", "2/3", 0.3754], ["In", "2c", 0, 0, 0.244], ["C", "2d", "1/3", "2/3", 0.57], ["N", "2d", "1/3", "2/3", 0.9357]], "relaxed_in": "r²SCAN", "starting_structure": "a calculated one from the Open Quantum Materials Database"}, "values": {"plasma_frequency_eV": 3.39, "rms_fermi_velocity_1e5_m_per_s": 3.92, "resistivity_times_mean_free_path_1e-16_ohm_m2": 20.5, "lowest_plasma_frequency_eV": 0.49, "highest_plasma_frequency_eV": 4.13, "resistivity_times_mean_free_path_along_best_axis_1e-16_ohm_m2": 13.9, "resistivity_times_mean_free_path_along_worst_axis_1e-16_ohm_m2": 506, "spin_polarisation_of_current_percent": 7}, "ground_state": {"method": "r²SCAN", "program": "dft", "energy_above_hull_meV_per_atom": 83, "magnetic_order": "ferromagnetic"}, "notes_on_the_results": {"notes": ["The plasma frequency is 4.13 eV in the ab plane and 0.49 along c, with a root mean square of 3.39.", "The resistivity times λ is 13.9 × 10⁻¹⁶ Ω m² in the ab plane and 506 along c, with a harmonic mean of 20.5.", "The mean plasma frequency is 2.48 eV for the majority spin and 2.31 eV for the minority spin, which add in squares. In these sums the two spins have 0.15 and 0.31 states per eV and atom, with root-mean-square velocities of 5.07 and 3.25 × 10⁵ m/s. With one relaxation time, the current's spin polarisation is 7%, in favour of the majority spin.", "The remaining notes are on the crystal's structure and ground state.", "DFT often gives a metal weak moments that the real one lacks, so this one's may not be real."]}, "run_times": {"this_property": ["r²SCAN single point with band energies, 7 runs (12 atoms, 450 k-points, spin-polarised): from 16 s (bands at 54 k-points) to 60 s (bands at 987 k-points) on 16 vCPUs (AMD EPYC), summing to 4.2 min.", "BoltzTraP2, band interpolation and Boltzmann transport, 4 runs (12 atoms, 12 bands): from 11 s (355 irreducible k-points) to 17 s (987 irreducible k-points) on 4 vCPUs (AMD EPYC), summing to 52 s.", "Together these used 71 vCPU-minutes."]}}